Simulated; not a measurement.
{"material": "amorphous SiO₂/largely crystalline HfO₂ with an oxide layer of 50% Dy and 50% P", "family": "dipole layers between amorphous silica and largely crystalline hafnia", "design": {"dopant": "Dy", "codopant": "P", "share": 50}, "added_cations_1e14_per_cm2": {"Dy": 3.63, "P": 3.63}, "method": "Learned potentials made this structure. NEP89 quenched the two films, and PET-MAD relaxed them, and then, with every mass set to 25 u, melted the middle of the stack at 5000 K, held it at 3200 K for 4.5 ps, cooled it to 1400 K in 9 ps and then to 100 K, and relaxed it. r²SCAN in our DFT code at 500 eV (PAW, Γ point, dipole correction) then relaxed it for up to 12 steps, towards 0.12 eV/Å. Atoms tagged 0 stayed where the potentials put them, and those tagged 2 moved as one body. The undoped stacks' and crystalline oxides' values were calculated beforehand in our DFT code, with the same PAW files. A threshold shift is the vacuum step of a blank, which is the same stack with a layer of HfO₂, less this stack's. The learned potential is poor for open 4f shells, so it melted Y in place of Dy, and only the DFT relaxation tells the two apart. There Dy is trivalent, with its 4f electrons held in the core, so their levels are left out of the gap. In trials with P alone, no chain of bonds joined the silica to the hafnia in 3 of 16 cells. The shift of such a cell is that of two separate faces with the oxide between them, and not of a bonded gate stack.", "check_against_measurements": "This method missed its check: for six elements, differences between mean shifts were 0.32 V off, where 0.25 was allowed and predicting no change gives 0.44. That supports a large change's direction, and not its size. The other quantities are unchecked. Measured with Dy alone, in other stacks: about −0.25 V from a 1 nm cap, of which an unknown share reached the interface (Van Elshocht et al., Journal of Vacuum Science and Technology B 27, 209, 2009). No measured shift was compared for P.", "limits": "There is no silicon channel, gate metal or fixed charge, and the layer was put at the interface by hand. The potentials have no explicit long-range electrostatics. PET-MAD's energies favour large dipoles more than r²SCAN's do, so it probably exaggerates differences between layers. The slab's free faces can set its gap. The melt's height is fixed by an assumed volume for each oxide, which the added thickness mostly repeats.", "note": "This is one small glass. Its step scatters from glass to glass by 0.6 to 1.2 V, depending on the layer, so only the mean of many is a prediction. A state's shares are as our DFT code divides it among the atoms, and another division would give other shares.", "caution": "Some of these results are doubtful; see the notes after them.", "zero_of_the_shifts": "The blank only adds HfO₂ to HfO₂, which should shift nothing, yet its vacuum step lies 0.26 ± 0.05 V from that of the stack with no layer, for an unknown cause. So the zero of these shifts is unsure by about that much, and those from the blank were mostly more negative than the measured ones. This layer's mean shift is negative from the blank and positive from the stack with no layer, so the calculation doesn't show which way it moves a threshold.", "threshold_shift_of_all_cells_V": {"mean": -0.204, "standard_error": 0.08, "cells": 128, "mean_from_the_stack_with_no_layer": 0.061}, "r2SCAN": {"vacuum_step_hafnia_less_silica_eV": -0.736, "slab_gap_eV": 4.186, "highest_filled_state_shares": {"O": 0.95, "Si": 0.01, "Hf": 0.0, "Dy": 0.0, "P": 0.04}, "lowest_empty_state_shares": {"O": 0.45, "Si": 0.0, "Hf": 0.53, "Dy": 0.02, "P": 0.0}, "threshold_shift_V": -0.853, "largest_force_left_eV_per_angstrom": 0.169, "dopants": {"Dy": {"effective_coordination_number": 5.01, "oxygen_bond_angstrom": 2.23, "share_of_its_oxygens_on_Si": 0.06, "share_of_its_oxygens_on_Hf": 0.67}, "P": {"effective_coordination_number": 3.92, "oxygen_bond_angstrom": 1.537, "share_of_its_oxygens_on_Si": 0.25, "share_of_its_oxygens_on_Hf": 0.38}}, "Si_O_Si_bridges": 45, "oxygens_on_one_Si": 6, "O_O_bonds": 0}, "structure_from_the_learned_potentials": {"cell_angstrom": [10.5, 10.5, 30.0], "elements": "O Si O O Si O O O O O O O Si Si O O Si Si O O Si O O O O O O Si Si O Si Si O Si Si Si O Si O O O Si Si O O O O O Si Si O O Si Si O O O O O O Si O O O O Si O O O O Si O O O O Hf O O Hf O O O O O O O Hf O O O O O O Hf O O O O Hf O O O Hf Hf O O Hf Hf O O O O O O O O Hf O Hf O Hf Hf O Hf O Hf O Hf O Hf Hf O Hf O O Hf O Hf Hf O O Hf O Hf O Dy O O Dy O O Dy O Dy P O O O P P O P O O O O O O", "tags": "111010100010011100000100100111111011000101011111000100100001010010110010122222112211112221212122112212111122211111121222122221212111212122211211111111111111111111111111", "positions_angstrom": [[2.743, 5.493, 10.365], [0.581, 8.284, 11.091], [10.117, 2.246, 11.184], [10.174, 3.996, 5.349], [5.736, 2.76, 11.264], [6.128, 1.006, 5.827], [5.604, 1.461, 10.294], [4.032, 7.667, 8.45], [0.287, 7.834, 7.665], [8.171, 8.088, 8.014], [3.744, 0.908, 13.653], [9.475, 1.37, 5.74], [5.433, 10.312, 6.721], [3.334, 4.119, 9.693], [9.97, 8.466, 9.935], [8.54, 0.593, 12.244], [9.619, 8.668, 8.414], [2.504, 10.096, 6.983], [2.319, 4.42, 5.727], [2.261, 8.677, 6.18], [0.765, 8.012, 6.12], [6.715, 7.069, 10.031], [1.303, 0.606, 6.61], [10.314, 9.224, 5.51], [7.386, 8.888, 11.657], [5.412, 8.695, 6.404], [7.575, 3.194, 5.651], [1.928, 5.77, 11.743], [3.01, 10.207, 14.458], [4.758, 3.83, 10.471], [6.035, 8.126, 11.11], [8.539, 1.757, 11.14], [10.319, 4.363, 9.921], [4.936, 7.294, 7.146], [4.043, 7.333, 13.475], [0.709, 3.383, 10.832], [6.409, 2.52, 7.953], [6.594, 1.3, 9.014], [6.242, 6.45, 7.593], [2.132, 3.023, 10.1], [8.523, 5.543, 8.573], [8.655, 9.502, 12.501], [10.264, 0.127, 6.394], [8.094, 1.211, 9.657], [1.129, 4.33, 12.157], [1.42, 0.168, 14.443], [5.254, 7.446, 12.375], [3.27, 8.772, 13.747], [9.132, 2.937, 6.057], [0.816, 5.0, 5.981], [6.099, 10.469, 8.204], [2.158, 8.51, 10.624], [6.217, 2.586, 6.328], [9.75, 4.507, 8.446], [0.652, 6.741, 11.578], [9.269, 3.171, 7.661], [0.504, 5.069, 7.579], [4.152, 6.164, 6.27], [0.719, 6.55, 5.417], [4.78, 9.001, 10.415], [3.755, 4.588, 6.5], [2.898, 6.294, 12.895], [2.544, 9.824, 8.575], [3.454, 4.271, 8.064], [10.26, 9.134, 12.206], [7.463, 6.754, 8.586], [5.185, 2.636, 12.783], [7.396, 2.947, 11.418], [3.888, 0.28, 6.58], [4.923, 3.544, 6.002], [3.398, 8.755, 9.531], [9.679, 10.195, 7.857], [0.688, 0.69, 21.038], [2.752, 2.486, 22.631], [0.026, 2.478, 22.826], [4.156, 7.727, 23.121], [2.784, 0.729, 24.582], [8.036, 0.73, 24.582], [7.822, 3.47, 19.404], [2.767, 9.228, 19.473], [0.02, 5.974, 22.83], [8.03, 4.228, 24.597], [5.006, 10.17, 18.536], [2.067, 3.711, 20.252], [9.652, 4.222, 20.777], [1.172, 5.392, 18.677], [9.403, 4.225, 23.121], [2.78, 4.226, 24.592], [0.346, 0.723, 24.641], [9.122, 6.501, 13.95], [2.744, 5.972, 22.634], [9.521, 7.065, 18.311], [7.994, 5.972, 22.636], [2.701, 5.703, 20.233], [8.003, 2.488, 22.636], [0.027, 9.472, 22.822], [0.583, 4.928, 16.015], [9.57, 7.944, 20.981], [1.494, 2.477, 24.214], [8.033, 7.725, 24.587], [4.072, 7.492, 21.061], [5.592, 7.732, 24.651], [4.688, 5.987, 16.679], [9.519, 0.719, 18.035], [8.963, 1.847, 19.721], [7.416, 5.387, 19.964], [4.156, 4.229, 23.121], [6.745, 2.48, 24.218], [5.273, 9.477, 22.829], [1.293, 7.113, 20.482], [2.407, 7.47, 17.023], [5.2, 7.875, 17.308], [4.341, 5.937, 18.969], [6.317, 8.076, 19.964], [10.476, 9.722, 18.85], [0.342, 7.726, 24.646], [1.992, 3.455, 17.434], [5.596, 0.729, 24.644], [9.408, 7.723, 23.118], [5.589, 4.228, 24.65], [3.565, 8.983, 17.535], [4.162, 0.73, 23.117], [2.781, 7.725, 24.589], [6.74, 5.978, 24.221], [5.277, 2.481, 22.828], [4.675, 9.359, 20.347], [5.27, 5.98, 22.835], [0.854, 9.237, 20.532], [2.751, 9.476, 22.633], [9.938, 6.244, 20.045], [5.716, 6.205, 20.508], [3.542, 2.379, 18.126], [1.493, 9.473, 24.214], [10.195, 0.809, 16.123], [8.003, 9.476, 22.634], [0.389, 2.544, 20.412], [0.339, 4.224, 24.647], [9.413, 0.725, 23.116], [6.743, 9.477, 24.215], [0.558, 2.282, 18.429], [6.045, 2.688, 19.364], [1.489, 5.972, 24.218], [3.237, 4.748, 16.667], [0.618, 6.613, 17.04], [8.257, 4.076, 15.263], [5.514, 1.522, 17.375], [7.778, 10.371, 17.732], [8.561, 8.99, 14.057], [4.044, 2.571, 20.244], [6.36, 4.82, 16.768], [7.501, 2.597, 17.21], [7.404, 8.31, 17.94], [4.388, 4.58, 21.057], [10.096, 4.5, 14.207], [5.204, 1.505, 13.928], [10.246, 7.9, 15.664], [4.333, 0.64, 21.073], [0.019, 2.291, 14.11], [0.694, 1.4, 15.123], [8.916, 7.689, 14.887], [3.526, 10.214, 15.998], [7.708, 4.053, 16.654], [7.793, 7.527, 15.9], [1.772, 2.21, 15.866], [4.572, 6.695, 14.837], [5.17, 2.203, 15.283], [6.238, 0.474, 13.751], [8.649, 4.544, 17.782]]}, "structure_after_r2SCAN": {"cell_angstrom": [10.5, 10.5, 30.0], "elements": "O Si O O Si O O O O O O O Si Si O O Si Si O O Si O O O O O O Si Si O Si Si O Si Si Si O Si O O O Si Si O O O O O Si Si O O Si Si O O O O O O Si O O O O Si O O O O Si O O O O Hf O O Hf O O O O O O O Hf O O O O O O Hf O O O O Hf O O O Hf Hf O O Hf Hf O O O O O O O O Hf O Hf O Hf Hf O Hf O Hf O Hf O Hf Hf O Hf O O Hf O Hf Hf O O Hf O Hf O Dy O O Dy O O Dy O Dy P O O O P P O P O O O O O O", "tags": "111010100010011100000100100111111011000101011111000100100001010010110010122222112211112221212122112212111122211111121222122221212111212122211211111111111111111111111111", "positions_angstrom": [[2.73, 5.495, 10.303], [0.568, 8.265, 11.094], [10.143, 2.218, 11.099], [10.174, 3.996, 5.349], [5.763, 2.786, 11.226], [6.128, 1.006, 5.827], [5.597, 1.48, 10.275], [4.032, 7.667, 8.45], [0.287, 7.834, 7.665], [8.171, 8.088, 8.014], [3.728, 0.906, 13.519], [9.475, 1.37, 5.74], [5.433, 10.312, 6.721], [3.35, 4.117, 9.678], [9.969, 8.448, 9.93], [8.579, 0.607, 12.211], [9.619, 8.668, 8.414], [2.504, 10.096, 6.983], [2.319, 4.42, 5.727], [2.261, 8.677, 6.18], [0.765, 8.012, 6.12], [6.702, 7.052, 10.012], [1.303, 0.606, 6.61], [10.314, 9.224, 5.51], [7.406, 8.916, 11.525], [5.412, 8.695, 6.404], [7.575, 3.194, 5.651], [1.93, 5.754, 11.686], [2.98, 10.185, 14.284], [4.782, 3.863, 10.448], [6.041, 8.139, 11.065], [8.561, 1.753, 11.096], [10.338, 4.359, 9.911], [4.936, 7.294, 7.146], [4.056, 7.309, 13.383], [0.74, 3.355, 10.787], [6.409, 2.52, 7.953], [6.594, 1.3, 9.014], [6.242, 6.45, 7.593], [2.167, 3.001, 10.066], [8.523, 5.543, 8.573], [8.624, 9.51, 12.44], [10.264, 0.127, 6.394], [8.098, 1.188, 9.628], [1.162, 4.308, 12.097], [1.397, 0.156, 14.206], [5.29, 7.425, 12.322], [3.268, 8.744, 13.594], [9.132, 2.937, 6.057], [0.816, 5.0, 5.981], [6.099, 10.469, 8.204], [2.142, 8.49, 10.61], [6.217, 2.586, 6.328], [9.75, 4.507, 8.446], [0.641, 6.717, 11.57], [9.269, 3.171, 7.661], [0.504, 5.069, 7.579], [4.152, 6.164, 6.27], [0.719, 6.55, 5.417], [4.769, 9.011, 10.399], [3.755, 4.588, 6.5], [2.921, 6.268, 12.811], [2.544, 9.824, 8.575], [3.454, 4.271, 8.064], [10.232, 9.106, 12.202], [7.463, 6.754, 8.586], [5.217, 2.635, 12.738], [7.427, 2.958, 11.357], [3.888, 0.28, 6.58], [4.923, 3.544, 6.002], [3.388, 8.75, 9.529], [9.679, 10.195, 7.857], [0.855, 0.866, 20.777], [2.633, 2.65, 22.365], [-0.092, 2.641, 22.559], [4.038, 7.891, 22.855], [2.666, 0.893, 24.316], [7.917, 0.893, 24.316], [7.909, 3.568, 19.219], [2.774, 9.36, 19.238], [-0.099, 6.138, 22.564], [7.911, 4.392, 24.33], [5.108, 10.097, 18.311], [2.17, 3.744, 19.672], [9.65, 4.352, 20.55], [0.994, 5.63, 18.619], [9.284, 4.388, 22.855], [2.662, 4.39, 24.325], [0.227, 0.886, 24.374], [8.984, 6.514, 13.798], [2.625, 6.136, 22.368], [9.4, 7.2, 18.145], [7.875, 6.136, 22.369], [2.673, 5.878, 19.936], [7.884, 2.652, 22.369], [-0.092, 9.636, 22.556], [0.516, 5.047, 15.758], [9.538, 8.133, 20.756], [1.375, 2.641, 23.947], [7.914, 7.889, 24.32], [4.008, 7.612, 20.798], [5.473, 7.896, 24.385], [4.74, 5.915, 16.559], [9.495, 0.835, 17.814], [9.037, 1.92, 19.594], [7.328, 5.423, 19.742], [4.037, 4.392, 22.854], [6.626, 2.644, 23.952], [5.154, 9.641, 22.563], [1.3, 7.323, 20.32], [2.27, 7.555, 16.91], [5.189, 7.83, 17.1], [4.361, 6.039, 18.758], [6.316, 8.152, 19.839], [10.45, 9.87, 18.649], [0.223, 7.889, 24.38], [2.177, 3.264, 17.305], [5.477, 0.892, 24.377], [9.289, 7.887, 22.852], [5.47, 4.392, 24.383], [3.557, 8.96, 17.342], [4.043, 0.894, 22.851], [2.662, 7.889, 24.322], [6.621, 6.141, 23.955], [5.159, 2.645, 22.562], [4.652, 9.478, 20.135], [5.151, 6.144, 22.568], [0.862, 9.387, 20.321], [2.632, 9.64, 22.366], [9.937, 6.412, 19.859], [5.712, 6.319, 20.361], [3.726, 2.244, 17.887], [1.374, 9.636, 23.947], [10.215, 0.814, 15.914], [7.884, 9.639, 22.367], [0.448, 2.667, 20.164], [0.22, 4.388, 24.381], [9.294, 0.888, 22.849], [6.624, 9.641, 23.949], [0.498, 2.386, 18.152], [6.174, 2.69, 19.171], [1.37, 6.136, 23.951], [3.172, 4.806, 16.65], [0.509, 6.651, 16.87], [8.25, 3.999, 15.052], [5.773, 1.412, 17.244], [7.732, 10.459, 17.527], [8.416, 8.992, 13.971], [4.174, 2.703, 19.987], [6.316, 4.588, 16.568], [7.746, 2.567, 17.087], [7.344, 8.376, 17.804], [4.287, 4.728, 20.823], [10.057, 4.546, 14.003], [5.238, 1.366, 13.722], [10.119, 7.927, 15.508], [4.271, 0.773, 20.813], [0.068, 2.336, 13.939], [0.721, 1.4, 14.92], [8.788, 7.675, 14.763], [3.463, 10.172, 15.82], [7.755, 4.013, 16.458], [7.675, 7.481, 15.783], [1.841, 2.146, 15.668], [4.557, 6.635, 14.736], [5.405, 1.9, 15.132], [6.145, 0.301, 13.28], [8.629, 4.676, 17.54]]}, "notes_on_the_results": {"known_limit": "Where our DFT code holds a lanthanide's 4f shell in the core, it uses pslibrary's PAW files with an added f projector. That projector was set by agreement with VASP, so a repeat in VASP isn't wholly independent. "}, "run_times": ["melt and quench of 2 cells with the learned potential PET-MAD, 64 runs (168 atoms): 2,572 to 6,268 s each on 4 vCPUs (AMD EPYC, Intel Xeon).", "r²SCAN relaxation in our DFT code, 128 runs (168 atoms): 143 to 1,090 s each on 16 vCPUs (AMD EPYC, Intel Xeon).", "HSE06 single point in our DFT code, 4 runs (168 atoms): 658 to 1,428 s each on 16 vCPUs (AMD EPYC, Intel Xeon)."]}